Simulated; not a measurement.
{"formula": "Ba2BiMgSe5", "space_group": "Cmc2_1", "property": "electric field gradients and quadrupole couplings", "method": {"name": "r²SCAN+rVV10", "program": "dft", "known_error": "In our tests on 74 crystals, 83 quadrupole couplings of various elements lay typically 10% from the measured ones, and within 25% four times in five, though small ones can be far off."}, "notes": ["The gradients are for atoms at rest. Vzz is the tensor's principal value of largest size. A coupling is the size of eQVzz/h, for the isotope's tabulated quadrupole moment Q (Stone, IAEA, INDC(NDS)-0833, 2021, and for Bi arXiv:2503.19488). A site's number counts its element's sites in the structure's order. The gradients are calculated with harder PAW data than usual, which can change the gradients at elements other than Bi by about a tenth.", "Spin–orbit coupling is left out, which can move the gradients at and beside Bi. In our tests it moved some heavy elements' by next to nothing, and Bi's in Bi₂Se₃ by over half."], "caution": "Some of these results are doubtful; see the notes after them.", "structure": {"cell": {"a": 4.405, "b": 18.909, "c": 12.809}, "sites": [["Ba", "4a", 0, 0.1014, 0], ["Ba", "4a", 0, 0.1253, 0.3788], ["Bi", "4a", 0, 0.2203, 0.6622], ["Mg", "4a", 0, 0.436, 0.2337], ["Se", "4a", 0, 0.0619, 0.633], ["Se", "4a", 0, 0.2738, 0.0124], ["Se", "4a", 0, 0.3025, 0.314], ["Se", "4a", 0, 0.3666, 0.6855], ["Se", "4a", 0, 0.4968, 0.9023]], "relaxed_in": "r²SCAN+rVV10", "starting_structure": "a calculated one from the Alexandria database"}, "values": {"sites": {"Ba1": {"Vzz_1e21_V_per_m2": 8.74, "asymmetry": 0.82, "isotope": "137Ba", "quadrupole_coupling_size_MHz": 49.9, "highest_NQR_line_MHz": 27.6}, "Ba2": {"Vzz_1e21_V_per_m2": 5.29, "asymmetry": 0.21, "isotope": "137Ba", "quadrupole_coupling_size_MHz": 30.2, "highest_NQR_line_MHz": 15.2}, "Bi": {"Vzz_1e21_V_per_m2": -13.3, "asymmetry": 0.25, "Vzz_axis": "towards a neighbouring Se", "isotope": "209Bi", "quadrupole_coupling_size_MHz": 135, "highest_NQR_line_MHz": 22.4}, "Mg": {"Vzz_1e21_V_per_m2": 1.84, "asymmetry": 0.01, "isotope": "25Mg", "quadrupole_coupling_size_MHz": 8.85, "highest_NQR_line_MHz": 2.66}, "Se1": {"Vzz_1e21_V_per_m2": 11.3, "asymmetry": 0.06}, "Se2": {"Vzz_1e21_V_per_m2": -25.2, "asymmetry": 0.43}, "Se3": {"Vzz_1e21_V_per_m2": -17.7, "asymmetry": 0.92}, "Se4": {"Vzz_1e21_V_per_m2": 29.0, "asymmetry": 0.19}, "Se5": {"Vzz_1e21_V_per_m2": 8.6, "asymmetry": 0.34}}}, "ground_state": {"method": "r²SCAN+rVV10", "program": "dft", "energy_above_hull_meV_per_atom": 91, "magnetic_order": "none"}, "notes_on_the_results": {"notes": ["By Löwdin's projections, Bi's p orbital along the axis of Vzz holds 0.80 electrons, and the two across it 0.77 each on average. These counts move charge from anions to cations, so they compare only between sites with like neighbours, and to about 0.03 electron. In our tests an imbalance of under 0.2 electron followed the gradient poorly.", "At Ba1, Ba2, Mg, Se1, Se2, Se3, Se4 and Se5, a coarser mesh of k-points may change the gradient by up to a quarter, or by 0.04 × 10²¹ V/m² where it is small.", "Where the asymmetry is near 1, Vzz's sign and axis say little."]}, "run_times": {"this_property": ["r²SCAN+rVV10 single point with electric field gradients, 2 runs (18 atoms, 800 eV cutoff): 3.9 min (180 k-points) and 6.6 min (432 k-points) on 16 vCPUs (Intel Xeon).", "r²SCAN+rVV10 single point (18 atoms, 180 k-points): 30 s on 16 vCPUs (AMD EPYC).", "Together these used 2.9 vCPU-hours."]}}